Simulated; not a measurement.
{"formula": "MgZn7Se8", "space_group": "F-43m", "property": "a dopant's or impurity's charge states, levels and formation energy", "of": {"defect": "Hf on Mg's site"}, "series": ["Guests on Mg's site in MgZn7Se8 (F-43m)", "Hf on Mg's site in different crystals"], "results": {"r²SCAN": {"method": {"name": "r²SCAN supercell at one k-point, searched from several starting structures in PBEsol, corrected for its size, and set against HSE06's band edges, with the energies of the states that are stable or nearly so from a larger supercell of 128 atoms", "program": "VASP 6.6.1 for the supercells and the alignment of the band edges, and our DFT code for the host's permittivities, gap in HSE06 and competing phases, with our own scripts for the search, the relaxations and the size correction", "known_error": "As it's run here, against 33 measured levels of 4d and 5d metals on a site (21 in Si or Ge), this method was 0.18 eV off on average, or 14% of the gap (35% at worst), and mostly too high, where guessing mid-gap is 26% off. Any that it didn't find in the gap (5) count as at its edge. That passed our mark. The tests of the method as it's run here weren't blind: the calculation, and our rules for which values count, were refined after results on those cases had been seen, though nothing was fitted to them. Formation energies were checked only for 8 interstitial 3d metals in Si, and were 0.43 eV (16%) from measured ones on average, and mostly too low.", "formation_energies": "They are VASP's, all raised by 0.02 eV, which is our DFT code's difference from it on single points at a charge of +2, each with its own elements. That is because VASP's PAW files here are lighter."}, "values": {"host_band_gap_in_HSE06_eV": 2.5, "stable_charges": [2, 1, 0], "further_charges_may_be_stable": true, "transition_levels": [{"charges": "+2/+1", "rests_on": "the carrier's orbital in the distorted cell without it, which avoids self-interaction", "above_valence_band_eV": 1.78, "below_conduction_band_eV": 0.72, "kind": "electron localised at the defect"}, {"charges": "+1/0", "above_valence_band_eV": null, "below_conduction_band_eV": null}], "formation_energy_with_fermi_level_at_valence_band_top_eV": {"+2": -1.46, "+1": 0.32, "0": null}, "formation_energy_with_fermi_level_in_mid_gap_eV": 1.04, "growth_for_these_energies": {"favours_the_defect": "most", "chemical_potentials_from_elements_at_0_K_eV": {"Hf": -1.25, "Mg": -1.24}, "in_equilibrium_with": ["the phases into which the crystal would decompose, in its place", "elemental Zn", "solid ZnSe from the Materials Project", "solid MgSe from the Materials Project", "solid HfSe₂ from the Materials Project"]}, "unpaired_electrons": {"+2": 0, "+1": 1}, "capture_of_a_carrier": {"charge_before": 1, "captures": "hole", "zero_phonon_line_eV": 1.78, "relaxation_energy_eV": 0.25, "mean_phonon_energy_meV": 25, "huang_rhys_factor": 9.7, "classical_barrier_to_nonradiative_capture_eV": 2.37, "emission_peak_if_radiative_eV": 1.53, "emission_width_at_300_K_eV": 0.28}}, "bader_charges": {"method": "Bader's partition of r²SCAN's density in our DFT code, on VASP's structures and spins, in units of e. They are usually much smaller than formal charges.", "by_the_cell's_charge": {"+2": {"guest": 2.06, "atom_that_it_replaces": 1.64, "nearest_neighbours": [{"element": "Se", "count": 4, "mean_charge": -0.94, "in_the_perfect_crystal": -1.04}]}}}, "second_code": {"method": "Our DFT code repeated the stable states in r²SCAN as single points on VASP's structures and spins, with its own PAW files and its own energies of the elements. It then searched each for a lower electronic state, with the spin free and the atoms held. The structures, the band edges, any change in a larger supercell and any hydrogen-like estimate are taken from the first calculation, so those aren't checked. For a localised carrier only the closed shell at its structure was repeated, since its energy is taken from that.", "levels_above_valence_band": {"(+2/+1)": {"VASP_eV": 1.78, "dft_eV": 1.78, "difference_as_percent_of_the_gap": -0.1}}, "formation_energy_from_the_elements_in_mid_gap": {"VASP_eV": 1.01, "dft_eV": 1.03, "difference_as_percent": 1.8}, "search_by_charge": {"+2": "It found no state more than 0.05 eV lower."}}}, "HSE06": {"method": {"name": "HSE06 supercell at one k-point, with the atoms relaxed from where r²SCAN left them after a search in PBEsol, and also from where the other hybrid did, and corrected for its size, with r²SCAN's changes of energy in a larger supercell of 128 atoms", "program": "Our DFT code, after the semilocal runs in VASP 6.6.1, with our own scripts for the search, the relaxations and the size correction", "known_error": "As it's run here, against 33 measured levels of 4d and 5d metals on a site (21 in Si or Ge), this method was 0.12 eV off on average, or 10% of the gap (32% at worst), and mostly too high, where guessing mid-gap is 26% off. Any that it didn't find in the gap (6) count as at its edge. That passed our mark. The tests of the method as it's run here weren't blind: the calculation, and our rules for which values count, were refined after results on those cases had been seen, though nothing was fitted to them."}, "values": {"host_band_gap_eV": 2.5, "stable_charges": [2, 1, 0], "further_charges_may_be_stable": true, "transition_levels": [{"charges": "+2/+1", "above_valence_band_eV": 1.82, "below_conduction_band_eV": 0.67}, {"charges": "+1/0", "above_valence_band_eV": null, "below_conduction_band_eV": null}], "capture_of_a_carrier": {"charge_before": 1, "captures": "hole", "zero_phonon_line_eV": 1.82, "relaxation_energy_eV": 0.3, "mean_phonon_energy_meV": 25, "huang_rhys_factor": 11.9, "classical_barrier_to_nonradiative_capture_eV": 1.91, "emission_peak_if_radiative_eV": 1.52, "emission_width_at_300_K_eV": 0.31}}}, "DD-RSH-CAM": {"method": {"name": "DD-RSH-CAM supercell at one k-point, with the atoms relaxed from where r²SCAN left them after a search in PBEsol, and corrected for its size, with r²SCAN's changes of energy in a larger supercell of 128 atoms", "program": "Our DFT code, after the semilocal runs in VASP 6.6.1, with our own scripts for the search, the relaxations and the size correction", "known_error": "As it's run here, against 31 measured levels of 4d and 5d metals on a site (21 in Si or Ge), this method was 0.17 eV off on average, or 13% of the gap (32% at worst), and mostly too high, where guessing mid-gap is 25% off. Any that it didn't find in the gap (6) count as at its edge. That passed our mark. It gave no value for 2 more. The tests of the method as it's run here weren't blind: the calculation, and our rules for which values count, were refined after results on those cases had been seen, though nothing was fitted to them."}, "values": {"host_band_gap_eV": 3.2, "stable_charges": [2, 1, 0], "transition_levels": [{"charges": "+2/+1", "above_valence_band_eV": 2.13, "below_conduction_band_eV": 1.07}, {"charges": "+1/0", "above_valence_band_eV": 3.09, "below_conduction_band_eV": 0.11}], "capture_of_a_carrier": {"charge_before": 1, "captures": "hole", "zero_phonon_line_eV": 2.13, "relaxation_energy_eV": 0.3, "mean_phonon_energy_meV": 26, "huang_rhys_factor": 11.5, "classical_barrier_to_nonradiative_capture_eV": 2.82, "emission_peak_if_radiative_eV": 1.83, "emission_width_at_300_K_eV": 0.3}}}}, "agreement": "The functionals r²SCAN, HSE06 and DD-RSH-CAM agree that this defect can turn positive (a donor level), and that it is stable at a charge of +2, +1 and 0. A level counts here however deep it is, and needn't dope the crystal. Further charges may be stable in r²SCAN and HSE06. The one level that can be compared is (+2/+1): r²SCAN, HSE06 and DD-RSH-CAM put it 71%, 73% and 67% of the way up their gaps, and differ by 6% of the gap. Levels that aren't settled in r²SCAN and HSE06 are left out of this comparison, and may differ more. These results aren't independent: the hybrids start from r²SCAN's structures and spins, or from each other's, and try no other charge, and r²SCAN takes HSE06's band edges.", "formation_energy_from_the_elements_in_mid_gap": {"about": "The guest comes from its element at 0 K, and any atom that it replaces returns to its own, so no compound limits their chemical potentials. The Fermi level is in the middle of HSE06's gap, and each method has its own lowest charge there. The elements have r²SCAN's structures and magnetic orders in each method, but for weak moments and moves worth under 0.05 eV, and any change that r²SCAN found in a larger supercell is added in each. Unless it's noted otherwise, the r²SCAN and rev-vdW-DF2 values are VASP's, shifted by our DFT code's difference from it on single points in r²SCAN. The HSE06 value comes from the same code and supercells as its levels, with no dispersion forces. The rev-vdW-DF2 value comes from single points in VASP on r²SCAN's structures and spins, at each charge within 0.5 eV of the lowest in r²SCAN. HSE06's and rev-vdW-DF2's formation energies haven't been checked against measurements. HSE06's value rests on elemental Hf, and a hybrid is poorly suited to a metal with partly filled d bands.", "r²SCAN": {"program": "VASP, shifted towards our DFT code", "charge": 2, "energy_eV": 1.03}, "HSE06": {"program": "our DFT code", "charge": 2, "energy_eV": 1.01, "by_charge_with_fermi_level_at_valence_band_top_eV": {"+2": -1.49, "+1": 0.33}}, "rev-vdW-DF2": {"program": "VASP, shifted towards our DFT code", "charge": 2, "energy_eV": 1.17}, "agreement": {"on_the_sign": "they agree", "spread_eV": 0.16, "spread_as_percent_of_the_mean_size": 15}}, "explaining_quantities": {"about": "These are for the first supercell, and the charges that came out stable, except those whose energy is only an estimate. Each functional relaxes from the last one's structure, and stops once it's predicted to gain under 8 meV more (16 in r²SCAN, after its first step), so distances may be a few hundredths of an Å off its own minimum, or still the last one's. One k-point can split bonds that should be equal, by as much as 6% for a soft centre in a narrow gap, and so a splitting of that size doesn't show a real distortion. A guest's move off its site may be false too. Orbitals are Kohn–Sham ones at the supercell's one k-point, which misses the band edges, and count from that functional's own valence-band top with no correction for the cell's charge, so they aren't transition levels. The nearest atoms needn't all be bonded.", "host_band_edges_on_r²SCAN's_structure_with_the_mean_potentials_aligned": {"r²SCAN": {"valence_band_top_eV": 0.0, "conduction_band_bottom_eV": 1.95}, "HSE06": {"valence_band_top_eV": -0.34, "conduction_band_bottom_eV": 2.16}}, "host_static_permittivity_in_r²SCAN_principal_values": [9.2, 9.2, 9.2], "r²SCAN": {"moments_and_shares": "within VASP's atomic spheres", "nearest_atoms_of_the_replaced_atom_Å": {"Se": [2.52, 2.52, 2.52, 2.52]}, "by_charge": {"+2": {"nearest_atoms_Å": {"Se": [2.53, 2.54, 2.55, 2.55]}, "guest_off_its_site_Å": 0.03, "largest_move_of_a_host_atom_Å": 0.12, "the_cell's_moment_μB": 0, "highest_filled_orbital": {"eV": -0.24, "percent_on_the_guest": 1}, "lowest_empty_orbital": {"eV": 2.09, "percent_on_the_guest": 74}}, "+1": {"nearest_atoms_Å": {"Se": [2.56, 2.56, 2.56, 2.56]}, "guest_off_its_site_Å": 0.03, "largest_move_of_a_host_atom_Å": 0.09, "percent_of_the_trapped_carrier_on_the_guest": 75}}}, "HSE06": {"moments_and_shares": "Hirshfeld's and Voronoi's, in our DFT code", "nearest_atoms_of_the_replaced_atom_Å": {"Se": [2.52, 2.52, 2.52, 2.52]}, "by_charge": {"+2": {"nearest_atoms_Å": {"Se": [2.52, 2.52, 2.53, 2.53]}, "guest_off_its_site_Å": 0.03, "largest_move_of_a_host_atom_Å": 0.12, "the_cell's_moment_μB": 0, "highest_filled_orbital": {"eV": -0.27, "percent_on_the_guest": 1}, "lowest_empty_orbital": {"eV": 2.7, "percent_on_the_guest": 55}}, "+1": {"nearest_atoms_Å": {"Se": [2.58, 2.58, 2.58, 2.58]}, "guest_off_its_site_Å": 0.02, "largest_move_of_a_host_atom_Å": 0.09, "the_cell's_moment_μB": 1, "moment_on_the_guest_μB": 0.7, "highest_filled_orbital": {"eV": 1.97, "percent_on_the_guest": 61}, "lowest_empty_orbital": {"eV": 3.13, "percent_on_the_guest": 54}}}}, "DD-RSH-CAM": {"moments_and_shares": "Hirshfeld's and Voronoi's, in our DFT code", "nearest_atoms_of_the_replaced_atom_Å": {"Se": [2.51, 2.51, 2.51, 2.51]}, "by_charge": {"+2": {"nearest_atoms_Å": {"Se": [2.52, 2.52, 2.52, 2.52]}, "guest_off_its_site_Å": 0.03, "largest_move_of_a_host_atom_Å": 0.12, "the_cell's_moment_μB": 0, "highest_filled_orbital": {"eV": -0.28, "percent_on_the_guest": 1}, "lowest_empty_orbital": {"eV": 3.24, "percent_on_the_guest": 55}}, "+1": {"nearest_atoms_Å": {"Se": [2.56, 2.56, 2.57, 2.57]}, "guest_off_its_site_Å": 0.01, "largest_move_of_a_host_atom_Å": 0.08, "the_cell's_moment_μB": 1, "moment_on_the_guest_μB": 0.7, "highest_filled_orbital": {"eV": 2.05, "percent_on_the_guest": 61}, "lowest_empty_orbital": {"eV": 3.69, "percent_on_the_guest": 53}}, "0": {"nearest_atoms_Å": {"Se": [2.59, 2.59, 2.59, 2.59]}, "guest_off_its_site_Å": 0.02, "largest_move_of_a_host_atom_Å": 0.1, "the_cell's_moment_μB": 2, "moment_on_the_guest_μB": 1.3, "highest_filled_orbital": {"eV": 2.77, "percent_on_the_guest": 59}, "lowest_empty_orbital": {"eV": 4.01, "percent_on_the_guest": 2}}}}}, "structure": {"host": {"relaxed_in": "r²SCAN", "relaxed_by": "our DFT code", "cell": {"a": 11.404}, "sites": [["Mg", "4a", 0, 0, 0], ["Zn", "4b", 0.5, 0.5, 0.5], ["Zn", "24g", 0.0001, 0.25, 0.25], ["Se", "16e", 0.128, 0.128, 0.128], ["Se", "16e", 0.6251, 0.6251, 0.6251]], "starting_structure": "an ordered model of a disordered alloy, made by putting other elements into a structure from the Materials Project or the Crystallography Open Database and relaxing it with the learned potential PET-OMat"}, "defect_in_r²SCAN": {"supercell_vectors_Å": [[0.0, 11.404, 0.0], [-11.404, 0.0, 0.0], [0.0, 0.0, 11.404]], "the_16_nearest_atoms_from_the_guest_by_charge_Å": {"+2": [["Se", -1.46, -1.46, 1.46], ["Se", 1.46, 1.46, 1.48], ["Se", 1.46, -1.49, -1.46], ["Se", -1.49, 1.46, -1.46], ["Zn", 2.89, 2.89, -0.06], ["Zn", 2.89, 0.04, -2.91], ["Zn", 0.05, 2.89, -2.91], ["Zn", -0.09, 2.89, 2.92], ["Zn", 2.89, -0.09, 2.92], ["Zn", -0.1, -2.93, -2.89], ["Zn", -2.93, -0.1, -2.89], ["Zn", -2.94, 2.89, 0.08], ["Zn", 2.89, -2.94, 0.08], ["Zn", -2.92, -2.92, -0.05], ["Zn", -2.93, 0.06, 2.92], ["Zn", 0.06, -2.93, 2.92]], "+1": [["Se", 1.48, 1.49, 1.46], ["Se", 1.47, -1.51, -1.45], ["Se", -1.49, -1.5, 1.45], ["Se", -1.5, 1.48, -1.46], ["Zn", 2.86, 0.01, -2.88], ["Zn", 0.01, 2.87, -2.88], ["Zn", 2.87, -0.06, 2.89], ["Zn", -0.06, 2.87, 2.89], ["Zn", 2.88, 2.89, -0.03], ["Zn", -2.9, -0.05, -2.87], ["Zn", -2.9, 0.02, 2.88], ["Zn", -0.05, -2.9, -2.88], ["Zn", 0.02, -2.91, 2.88], ["Zn", -2.92, 2.88, 0.04], ["Zn", 2.87, -2.92, 0.04], ["Zn", -2.91, -2.91, -0.03]]}}}, "notes": {"on all the methods": ["Charges from +2 to −2 were calculated, in a supercell of 64 atoms whose images lie 11.4 Å apart. There, at one mean-value k-point, away from Γ, VASP relaxed 64 defect structures with PBEsol, and then, with r²SCAN, the best at each charge that the defect held. A relaxation stops, often at its first step in the second functional, once it is predicted to gain under 4 meV more in the first or 8 meV in the second (16 after its first step), and that gain is counted. One that runs out of steps may have up to 50 meV left. The size correction (after Kumagai and Oba) uses a static permittivity of 9.2. Of the structures in PBEsol, 32 began from random distortions, at charges of +2, +1, 0 and −1, and 15 of these came to no usable end. Where PBEsol left other forms near the best there, the lowest few were relaxed in r²SCAN too. Last, eight in PBEsol began from the best structure of a nearby charge. That stage found no clearly lower state that is counted.", "Only the nearest neighbours are listed, so longer bonds may be left out.", "Every value leaves out spin–orbit coupling, which in r²SCAN narrows the host's gap by 0.12 eV (6%). It is strong in the 5d shell of Hf, so any level or spin that involves that shell is less sure.", "The host was relaxed with its symmetry kept. On a coarser k-mesh that both codes took, VASP's gap with the supercell's PAW files differs from our DFT code's in HSE06 by −0.019 eV (−0.7%), and in DD-RSH-CAM by −0.023 eV (−0.7%).", "DD-RSH-CAM's share of exact exchange comes from the electronic permittivity in r²SCAN, and wasn't made self-consistent. Fitted to the screening in the random-phase approximation on r²SCAN's bands, its inverse range is 1.22 Å⁻¹.", "The search can still miss a lower structure. In 91 settled defects of a random sample, twelve further random starting structures at each charge that they held lowered the least energy at some Fermi level by over 0.1 eV in 11, in r²SCAN's first supercell. The median of those falls was 0.4 eV (17% of the gap), and the largest 1.9 eV. Counting unstable charges too, 27 of 424 states fell by over 0.1 eV. This record's values include no such further random structures.", "To scale any error here, 0.1 eV is 4% of this crystal's gap in HSE06. The tests and other runs of ours that the methods' notes cite mostly used earlier builds of the programs."], "on r²SCAN": ["Aligned by the mean electrostatic potential, HSE06's valence-band top lies 0.34 eV below r²SCAN's, and its conduction-band bottom 0.20 eV above r²SCAN's, whose gap is 1.95 eV with the supercell's settings. Unless it is said below, a deep level stays put while those edges move, so its depth changes by that edge's shift.", "With r²SCAN, VASP also relaxed the states that are stable or nearly so in a larger supercell, of 128 atoms whose images lie 16.1 Å apart, and corrected them likewise. That changed their energies by +0.07 eV at +2, +0.02 eV at +1, +0.01 eV at +1 with the electron trapped and +0.04 eV at 0. The results include those changes, while the structures and the relaxation that follows a capture are the first cell's. Any other charge takes the change of the nearest one that was repeated without a trapped carrier. Counting from the valence-band top, the first cell alone gave (+2/+1) at 1.84 eV; (+1/0) not settled.", "At the level (+2/+1) the electron is localised on a single Hf (one with 4 Se neighbours). Its energy is taken from the orbital that it fills, in the distorted cell with that orbital empty, since r²SCAN would spread it out, and moves with the conduction-band bottom from r²SCAN to HSE06. The level (+1/0) isn't given: a further electron may well be held like the one before it, but this method can't show how deeply. It isn't known whether the defect can turn negative.", "At a charge of +2, it has 4 Se at 2.54 Å, where Mg had 4 Se at 2.53 Å. At a charge of +1 the defect has the localised electron. 75% of its orbital is on one Hf. The Hf's 4 bonds to Se, of 2.54 Å, lengthen by 0.02 Å.", "At a charge of 0 it or the atoms near it can rearrange, but the best such structure that was found misses being stable by 0.20 eV where it comes nearest: it has 4 Se at 2.52 to 2.78 Å and 1 Zn at 2.66 Å, where Mg had 4 Se at 2.53 Å, and lies 0.4 Å off the site, and one Zn atom has moved 1.4 Å towards the defect's site.", "These energies put the crystal 8 meV per atom above its competing phases of other formulas, which is within the functional's error, so it is taken as level with them, which narrows the chemical potentials' range or fixes them.", "At a charge of +1 the defect can capture a hole from the valence-band top, which frees 1.78 eV. The atoms then move, by 1.8 amu^½ Å in mass-weighted distance, and give 0.25 eV to phonons, so the emission peaks at 1.53 eV. Of that relaxation, 0.10 eV is the correction for the cell's size, mostly for the ions' polarisation beyond it. The motion and its forces are only those within the cell. By the forces that set off that motion, the phonons' mean energy is 25 meV, and so the Huang–Rhys factor is 9.7. That makes the band 0.19 eV wide at half its height in the cold, and 0.28 eV at 300 K. The two states' parabolas cross 2.4 eV up, which is the classical barrier to capture without light. Any error in HSE06's gap passes into these energies. Stiff modes rule the phonons' mean energy, so the Huang–Rhys factor is a lower bound. This isn't the light of a transition within Hf's own d or f shells, which wasn't calculated. In our tests of an earlier version of this method in GaN, emission peaks were 0.15 to 0.9 eV too low, or 4 to 26% of its gap.", "Where Hf has a partly filled d or f shell, its levels are less sure, since r²SCAN misplaces such a shell.", "These further numbers aren't settled. By r²SCAN's own states, at +2, +1, 0, −1 and −2, without the trapped one, (+1/0) lies 0.08 eV inside the conduction band.", "These numbers aren't settled, and are only for information. With the Fermi level at the valence-band top, the formation energy came out at 2.79 eV or less at a charge of 0. A bound isn't a run's energy, but that of the next charge with a weakly bound carrier added.", "With the Fermi level at the valence-band top, the formation energy is 5.75 eV at a charge of −1 and 9.15 eV at −2. By these runs those charges are never stable, and in a larger cell the defect may not keep them.", "With the Fermi level less than 0.73 eV above the valence-band top its energy is below zero, so it would form until it had pushed the Fermi level back.", "HSE06 often makes so wide a gap too narrow, by a few tenths of an eV or, in the widest, by over 2 eV, so levels may lie further from one edge or both than is given, and one just inside the true gap may be missed. The edges' error also passes into the formation energies of charged states, and of those with a shallow or localised carrier.", "The chemical potentials rest on energies at 0 K in r²SCAN, by our DFT code, of the elements, the host and any competing phases, each relaxed within its symmetry and searched for lower magnetic states in small cells. Those phases were picked from lists of known and predicted crystals by earlier calculations and learned potentials' estimates, so one may have been missed. Unmeasured cells that seem to be only the host with a little of the guest weren't counted."], "on HSE06": ["Our DFT code then relaxed the perfect cell and eight of the defect's structures in HSE06, on the same lattice. The perfect cell's atoms hardly moved. The valence-band top and the gap of 2.50 eV are HSE06's by our DFT code for the crystal's own cell, whose atoms were relaxed likewise, but on a k-mesh and with its symmetry kept. That hardly changed the gap.", "At each structure's end our DFT code searched for a lower electronic state, with the net spin free. The atoms were held in that search, so it can miss a state that is lower only once they have moved. For the states that count it found none more than 0.03 eV lower.", "At a charge of 0 the defect was also relaxed from the structure and spin that it has in DD-RSH-CAM, which gave no clearly lower state that it holds tightly.", "With r²SCAN, VASP also relaxed the states that are stable or nearly so in a larger supercell, of 128 atoms whose images lie 16.1 Å apart, and corrected them likewise. That changed their energies by +0.07 eV at +2, +0.01 eV at +1 and +0.04 eV at 0. HSE06 wasn't run in that cell, and its energies at those charges are given the same changes. Any other charge takes the change of the nearest one that was repeated without a trapped carrier. Where its own electron is spread and not trapped, that state takes the change of the one without it.", "As the Fermi level rises through the gap, the defect's charge goes from +2 to +1, then 0. (+2/+1) lies 1.82 eV above the valence-band top and 0.67 eV below the conduction-band bottom. (+1/0) isn't settled: at a charge of 0, a further electron may well be held like the one before it, but this method can't show by how much. It isn't known whether the defect can turn negative.", "Counting from the valence-band top, the study from r²SCAN's energies, in the same gap, has (+2/+1) at 1.78 eV; (+1/0) not settled. That study's energy at a charge of +1 isn't plain r²SCAN's, whose self-interaction tends to spread a carrier. The trapped electron's energy is taken from its orbital, as calculated in the same structure without that carrier.", "At a charge of +2, it has 4 Se at 2.53 Å, where Mg had 4 Se at 2.53 Å. At a charge of +1, with one unpaired electron and 70% of the atoms' spin on one Hf, it has 4 Se at 2.58 Å, where Mg had 4 Se at 2.53 Å.", "At a charge of 0 it can rearrange, but the best such structure that was found misses being stable by 0.29 eV where it comes nearest: it has 4 Se at 2.54 to 2.78 Å and 1 Zn at 2.72 Å, where Mg had 4 Se at 2.53 Å, and lies 0.4 Å off the site, and one Zn atom has moved 1.4 Å towards the defect's site.", "The defect's own relaxation in HSE06 gained 0.02 eV at +2, 0.01 eV at +1, 0.01 eV at 0, 0.01 eV at −1 and 0.02 eV at −2. With self-interaction taken out, the study in r²SCAN traps an electron 0.72 eV from the conduction-band bottom, at a charge of +1. Methods can differ by half an eV or more on such a carrier, even on one structure.", "At a charge of +1 the defect can capture a hole from the valence-band top, which frees 1.82 eV. The atoms then move, by 1.9 amu^½ Å in mass-weighted distance, and give 0.30 eV to phonons, so the emission peaks at 1.52 eV. Of that relaxation, 0.11 eV is the correction for the cell's size, mostly for the ions' polarisation beyond it. The motion and its forces are only those within the cell. By the forces that set off that motion, the phonons' mean energy is 25 meV, and so the Huang–Rhys factor is 12. That makes the band 0.21 eV wide at half its height in the cold, and 0.31 eV at 300 K. The two states' parabolas cross 1.9 eV up, which is the classical barrier to capture without light. Any error in HSE06's gap passes into these energies. Stiff modes rule the phonons' mean energy, so the Huang–Rhys factor is a lower bound. This isn't the light of a transition within Hf's own d or f shells, which wasn't calculated. This hybrid's light, as it's calculated here, wasn't checked against measurement.", "Where Hf has a partly filled d or f shell, its levels are less sure, since its starting structures and spins come from semilocal functionals, and a hybrid too can misplace such a shell.", "These further numbers aren't settled. By HSE06's own states, at +2, +1, 0, −1 and −2, (+1/0) lies 0.26 eV inside the conduction band.", "HSE06 often makes so wide a gap too narrow, by a few tenths of an eV or, in the widest, by over 2 eV, so levels may lie further from one edge or both than is given, and one just inside the true gap may be missed."], "on DD-RSH-CAM": ["Our DFT code then relaxed the perfect cell and seven of the defect's structures in DD-RSH-CAM, on the same lattice. The perfect cell's atoms moved by up to 0.01 Å, which gained 0.02 eV, and the defect's structures were given the same moves beforehand. The valence-band top and the gap of 3.20 eV are DD-RSH-CAM's by our DFT code for the crystal's own cell, whose atoms were relaxed likewise, but on a k-mesh and with its symmetry kept. That hardly changed the gap. DD-RSH-CAM's share of exact exchange falls from 100% at short range to 16% at long range, which is the inverse of the crystal's electronic permittivity, and is half way between at 0.4 Å.", "At each structure's end our DFT code searched for a lower electronic state, with the net spin free. The atoms were held in that search, so it can miss a state that is lower only once they have moved. For the states that count it found none more than 0.03 eV lower.", "With r²SCAN, VASP also relaxed the states that are stable or nearly so in a larger supercell, of 128 atoms whose images lie 16.1 Å apart, and corrected them likewise. That changed their energies by +0.07 eV at +2, +0.01 eV at +1 and +0.04 eV at 0. DD-RSH-CAM wasn't run in that cell, and its energies at those charges are given the same changes. Any other charge takes the change of the nearest one that was repeated without a trapped carrier. Where its own electron is spread and not trapped, that state takes the change of the one without it.", "As the Fermi level rises through the gap, the defect's charge goes from +2 to +1, then 0. (+2/+1) lies 2.13 eV above the valence-band top and 1.07 eV below the conduction-band bottom. (+1/0) lies 3.09 eV above the valence-band top and 0.11 eV below the conduction-band bottom. No negative state was found to be stable in the gap (though the crossing (0/−1) lies only 0.14 eV inside the conduction band).", "Counting from the valence-band top, the study from r²SCAN's energies, in HSE06's gap of 2.5 eV, has (+2/+1) at 1.78 eV; (+1/0) not settled. That puts (+2/+1) 0.72 eV below HSE06's conduction-band bottom. That study's energy at a charge of +1 isn't plain r²SCAN's, whose self-interaction tends to spread a carrier. The trapped electron's energy is taken from its orbital, as calculated in the same structure without that carrier.", "At a charge of +2, it has 4 Se at 2.52 Å, where Mg had 4 Se at 2.52 Å. At a charge of +1, with one unpaired electron and 70% of the atoms' spin on one Hf, it has 4 Se at 2.57 Å, where Mg had 4 Se at 2.52 Å. At a charge of 0, with two unpaired electrons and 65% of the atoms' spin on one Hf, it has 4 Se at 2.59 Å, where Mg had 4 Se at 2.52 Å.", "The defect's own relaxation in DD-RSH-CAM gained 0.01 eV at +2, 0.01 eV at +1, 0.02 eV at 0, 0.06 eV at −1 and 0.05 eV at −2. With self-interaction taken out, the study in r²SCAN traps an electron 0.72 eV from the conduction-band bottom, at a charge of +1. Methods can differ by half an eV or more on such a carrier, even on one structure.", "At a charge of +1 the defect can capture a hole from the valence-band top, which frees 2.13 eV. The atoms then move, by 1.8 amu^½ Å in mass-weighted distance, and give 0.30 eV to phonons, so the emission peaks at 1.83 eV. Of that relaxation, 0.11 eV is the correction for the cell's size, mostly for the ions' polarisation beyond it. The motion and its forces are only those within the cell. By the forces that set off that motion, the phonons' mean energy is 26 meV, and so the Huang–Rhys factor is 11. That makes the band 0.21 eV wide at half its height in the cold, and 0.30 eV at 300 K. The two states' parabolas cross 2.8 eV up, which is the classical barrier to capture without light. Any error in DD-RSH-CAM's gap passes into these energies. Stiff modes rule the phonons' mean energy, so the Huang–Rhys factor is a lower bound. This isn't the light of a transition within Hf's own d or f shells, which wasn't calculated. This hybrid's light, as it's calculated here, wasn't checked against measurement.", "Where Hf has a partly filled d or f shell, its levels are less sure, since its starting structures and spins come from semilocal functionals, and a hybrid too can misplace such a shell."]}, "run_times": ["HSE06 single point, with a search for lower states, in our DFT code, 2 runs (64 atoms): 130 to 235 s each on 8 vCPUs (AMD EPYC).", "HSE06 relaxation, with a search for lower states, in our DFT code, 9 runs (64 atoms): 91 to 2,391 s each on 8 vCPUs (AMD EPYC, Intel Xeon).", "HSE06 band edges of the host in our DFT code (16 atoms): 20 s on 16 vCPUs (AMD EPYC).", "HSE06 relaxation of the host's own cell in our DFT code (16 atoms): 105 s on 8 vCPUs (Intel Xeon).", "HSE06 band edges of the host in our DFT code (16 atoms): 64 s on 8 vCPUs (AMD EPYC).", "DD-RSH-CAM single point, with a search for lower states, in our DFT code, 2 runs (64 atoms): 171 to 280 s each on 8 vCPUs (AMD EPYC).", "DD-RSH-CAM relaxation, with a search for lower states, in our DFT code, 8 runs (64 atoms): 210 to 5,771 s each on 8 vCPUs (AMD EPYC, Intel Xeon).", "DD-RSH-CAM band edges of the host in our DFT code (16 atoms): 48 s on 16 vCPUs (AMD EPYC).", "DD-RSH-CAM relaxation of the host's own cell in our DFT code (16 atoms): 224 s on 8 vCPUs (Intel Xeon).", "DD-RSH-CAM band edges of the host in our DFT code (16 atoms): 260 s on 8 vCPUs (Intel Xeon).", "HSE06 single point of a reference in our DFT code, 2 runs (2 atoms): 17 to 21 s each on 8 vCPUs (AMD EPYC).", "r²SCAN single point, with a search for lower states, in our DFT code, 3 runs (64 atoms): 57 to 114 s each on 8 vCPUs (AMD EPYC, Intel Xeon).", "r²SCAN single point of a reference in our DFT code, 2 runs (2 atoms): 3 to 7 s each on 8 vCPUs (AMD EPYC)."]}